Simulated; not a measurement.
{"formula": "CsICl3", "space_group": "I4/mmm", "property": "refractive index and optical absorption", "method": {"name": "r²SCAN+rVV10 by independent particles, moved to HSE06's gap, without excitons, local fields, phonons or spin–orbit coupling", "program": "dft", "known_error": "In our tests on 54 crystals with direct gaps over 1.2 eV, it missed the refractive index measured below the gap by 3% on average, while Abbe numbers were about a quarter too high, and absorption near the edge was often only half the measured."}, "notes": ["Local fields, which are strong in a molecule or a molecular ion, would lower the index most along its bonds, and can halve the birefringence. If p, d or f levels of I form a band edge, spin–orbit coupling mixes them, which can shrink the spread between polarisations.", "The onsets share the error of HSE06's gap. In our tests on 150 semiconductors to which it gave 1 to 4 eV, HSE06 missed the measured gap by 0.3 eV on average, and was up to about 1 eV too narrow in ionic ones.", "Coordinates of k are in the reciprocal axes of the conventional cell.", "The remaining notes are on the crystal's structure and ground state.", "The gap of a halide in r²SCAN+rVV10 is typically 25 to 35% too narrow, by our tests.", "With spin–orbit coupling a gap in r²SCAN+rVV10 is usually too narrow, so it needn't be nearer the real one than the gap without."], "caution": "Some of these results are doubtful; see the notes after them.", "structure": {"cell": {"a": 8.156, "c": 11.624}, "sites": [["Cs", "4d", 0, 0.5, 0.25], ["I", "2a", 0, 0, 0], ["I", "2b", 0, 0, 0.5], ["Cl", "4e", 0, 0, 0.2185], ["Cl", "8h", 0.2798, 0.2798, 0]], "relaxed_in": "r²SCAN+rVV10", "starting_structure": "a calculated one from the Alexandria database"}, "values": {"refractive_index_at_long_wavelengths": 2.27, "electronic_permittivity": 5.15, "refractive_index_at_589_nm": 3.02, "refractive_index_at_589_nm_by_polarisation": {"across c": 3.36, "along c": 2.18}, "birefringence_at_long_wavelengths": 0.381, "birefringence_at_589_nm": 1.174, "abbe_number": null, "onset_of_direct_absorption_at_1_per_μm_eV": 2.37, "onset_above_band_gap_eV": 0.0, "onset_of_direct_absorption_at_10_per_μm_eV": 2.37, "direct_absorption_at_589_nm_per_μm": 0, "efficiency_of_an_ideal_solar_cell_0.5_μm_thick_by_direct_absorption_percent": 15.0}, "ground_state": {"method": "r²SCAN+rVV10", "program": "dft", "energy_above_hull_meV_per_atom": 94, "magnetic_order": "none"}, "notes_on_the_results": {"notes": ["Every transition is moved up by 0.52 eV, which makes the least direct gap 2.37 eV, as in HSE06. That is also its band gap.", "The transition across r²SCAN+rVV10's least direct gap, at a point near k = (0.51, 0, 0.1), is allowed: its Kane energy 2|p|²/m is 4.71 eV, as a mean over polarisations (7.1 across c and 0.00 along c). That is summed over the 2 transitions within about 0.03 eV of the lowest.", "Some polarisation reaches 1 per μm at 2.37 eV, and at 3.10 eV all of them do, a spread of 0.73 eV. By axis, it is first reached at 2.37 eV across c and 3.10 eV along c.", "Up to 9 eV, the mean ε₂, smoothed by 0.1 eV, has peaks of 16 at 2.5 eV, 5.5 at 3.6 eV, 3.8 at 5.2 eV and 1.4 at 6.3 eV.", "The mean index rises by 0.3742 from 656 to 486 nm, for an Abbe number of 5.4, which doesn't count, since the crystal absorbs at or near those wavelengths.", "Sunlight (AM1.5G) offers 7.9 mA/cm² above the band gap of 2.37 eV, of which a film 500 nm thick on a mirror, with no reflection at its front, absorbs 7.9. With only the radiative loss of a perfect absorber with that gap, a film's efficiency would be 15.0%.", "Spin–orbit coupling, which is left out, narrows the least direct gap by 0.37 eV, and may move the onsets by as much. The absorption at 589 nm could then be much stronger. A solar cell's efficiency could be far from this one."]}, "run_times": {"this_property": ["HSE06 single point with band energies (10 atoms, 3×3×3 k-mesh, bands at 3 k-points): 16 s on 16 vCPUs (Intel Xeon).", "r²SCAN+rVV10 single point with independent-particle optics (10 atoms, 75 k-points, 112 bands, k·p interpolation between the k-points): 27 s on 4 vCPUs (AMD EPYC).", "r²SCAN+rVV10 single point with independent-particle optics (10 atoms, 75 k-points, 1 k-point for the optics, 22 empty bands): 23 s on 4 vCPUs (Intel Xeon).", "Together these used 7.6 vCPU-minutes."]}}